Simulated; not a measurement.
{"formula": "V(SO4)2", "space_group": "P1", "property": "relaxed structure and formation energy", "method": {"name": "r²SCAN+U (U = 1 eV on V)", "program": "dft", "known_error": "On oxides and halides with a U in our tests, it missed measured formation enthalpies by 0.03 eV per atom and volumes by 1% on average. Its competing phases and elements may have used any of our builds. Put on one zero, their energies agreed within 0.13 meV per atom in nine of ten, but about one magnetic run in fifty ended in another state."}, "notes": ["A learned potential took the relaxation's first steps, and DFT finished it. No distortion of lower symmetry was looked for, except any that an order of spins or orbitals brings, so the crystal may be unstable against one.", "The hull is built from a list of measured and predicted phases of these elements, in the same method. Most of those were relaxed by a learned potential and then loosely by DFT, which in a few left the potential's cell as it was.", "The energies of the metals with a U, and of O₂, F₂ and Cl₂, each have a shift that is fitted to measured formation enthalpies.", "A label such as V1 counts that element's sites, in the structure's order.", "The formation energy is relative to V's fitted energy, orthorhombic S₈ and O₂'s fitted energy.", "In our tests on six oxides and oxyhalides of Ti or V with one d electron, the gap in r²SCAN with a U was 0.1 to 0.7 eV too narrow in three, but about 0.8 too wide in the three whose measured gaps are only 0.1 to 0.2 eV.", "r²SCAN+U can choose the wrong magnetic order, or give one to a crystal that really has none.", "A U can give moments to a compound with one d electron that really has none, as it does the metal SrVO₃, and VO₂, whose ions really pair.", "With a U, an order of the d orbitals can distort a crystal far more than it really does."], "caution": "Some of these results are doubtful; see the notes after them.", "structure": {"cell": {"a": 8.161, "b": 8.216, "c": 8.699, "alpha": 117.21, "beta": 90.6, "gamma": 119.67}, "sites": [["V", "1a", 0, 0, 0], ["V", "1a", 0.1926, 0.4248, 0.6232], ["V", "1a", 0.4939, 0.9918, 0.4883], ["S", "1a", 0.1074, 0.4914, 0.3037], ["S", "1a", 0.3066, 0.2103, 0.8011], ["S", "1a", 0.3687, 0.1959, 0.3062], ["S", "1a", 0.5879, 0.9146, 0.8116], ["S", "1a", 0.8207, 0.9457, 0.3181], ["S", "1a", 0.8854, 0.5031, 0.818], ["O", "1a", 0.0828, 0.5624, 0.7806], ["O", "1a", 0.1383, 0.3233, 0.1671], ["O", "1a", 0.1564, 0.055, 0.8521], ["O", "1a", 0.1916, 0.0081, 0.1381], ["O", "1a", 0.1973, 0.2925, 0.7522], ["O", "1a", 0.2001, 0.5433, 0.4879], ["O", "1a", 0.2446, 0.7014, 0.3137], ["O", "1a", 0.2897, 0.2608, 0.4588], ["O", "1a", 0.322, 0.0609, 0.6314], ["O", "1a", 0.4491, 0.0789, 0.3386], ["O", "1a", 0.474, 0.6772, 0.7536], ["O", "1a", 0.4859, 0.3873, 0.9435], ["O", "1a", 0.5126, 0.37, 0.2885], ["O", "1a", 0.5255, 0.0385, 0.9382], ["O", "1a", 0.5589, 0.9151, 0.6351], ["O", "1a", 0.6109, 0.8628, 0.3151], ["O", "1a", 0.722, 0.3041, 0.6504], ["O", "1a", 0.8004, 0.0025, 0.8658], ["O", "1a", 0.8334, 0.9501, 0.1457], ["O", "1a", 0.8674, 0.6859, 0.8388], ["O", "1a", 0.8847, 0.484, 0.9718], ["O", "1a", 0.8868, 0.8229, 0.3344], ["O", "1a", 0.9074, 0.4221, 0.2791], ["O", "1a", 0.9323, 0.184, 0.469]], "relaxed_in": "r²SCAN+U (U = 1 eV on V)", "before_relaxation": {"source": "a calculated one from the Materials Project", "space_group": "R3", "cell": {"a": 8.242, "c": 21.929}, "sites": [["V", "3a", 0, 0, 0], ["V", "3a", 0, 0, 0.2094], ["V", "3a", 0, 0, 0.4977], ["S", "9b", 0.0089, 0.284, 0.1041], ["S", "9b", 0.0504, 0.674, 0.2714], ["O", "9b", 0.0095, 0.1887, 0.4432], ["O", "9b", 0.0126, 0.8111, 0.5461], ["O", "9b", 0.0483, 0.2027, 0.1603], ["O", "9b", 0.0778, 0.2209, 0.0518], ["O", "9b", 0.0839, 0.5137, 0.4347], ["O", "9b", 0.1644, 0.7045, 0.9234], ["O", "9b", 0.1823, 0.7404, 0.6166], ["O", "9b", 0.1819, 0.7573, 0.319]]}}, "values": {"formation_energy_eV_per_atom": -1.67, "energy_above_hull_meV_per_atom": 18, "band_gap_eV": 0.87, "gap_is_direct": false, "least_direct_gap_eV": 0.91, "density_g_per_cm3": 2.82, "volume_Å3_per_atom": 13.0, "magnetic_order": "ferromagnetic", "kind_of_order_is_decided_in_this_method": false, "net_moment_μB_per_formula_unit": 1.0, "dimensions_of_bonding": 3, "is_polar": true, "nearest_neighbours_Å": {"S–O": 1.41, "V–O": 1.82}, "neighbours": {"V1 and V2": "6 O at 1.82 to 2.01 Å [VO₆ octahedron, angles 85 to 97°]", "V3": "6 O at 1.83 to 2.00 Å [VO₆ octahedron, angles 82 to 102°]", "S1, S2, S3, S4, S5 and S6": "4 O at 1.41 to 1.55 Å", "O1, O2, O3, O4, O5, O6, O7, O8, O9, O10, O11, O15, O16, O17, O18, O19, O20 and O24": "1 S at 1.47 to 1.55 Å and 1 V at 1.82 to 2.01 Å (S–O–V 132 to 157°)", "O12, O13, O14, O21, O22 and O23": "1 S at 1.41 to 1.42 Å"}, "lowest_mixture_of_other_formulas": [{"formula": "V2(SO4)3", "space_group": "P2_1/c", "share_of_atoms": 0.386, "formation_energy_eV_per_atom": -1.86, "structure_is_from": "the Materials Project"}, {"formula": "V2O3(SO4)2", "space_group": "P2_1/c", "share_of_atoms": 0.341, "formation_energy_eV_per_atom": -1.835, "structure_is_from": "the Materials Project"}, {"formula": "SO3", "space_group": "P2_1/c", "share_of_atoms": 0.273, "formation_energy_eV_per_atom": -1.228, "structure_is_from": "the Materials Project"}], "energy_above_that_mixture_meV_per_atom": 9}, "notes_on_the_results": {"notes": ["The crystal's relaxation began in space group R3 with 33 atoms in the primitive cell, and didn't keep that symmetry.", "Through its 6 O, each V shares corners with 6 S. Through its 4 O, each S shares corners with 3 V.", "The crystal lies 18 meV per atom above another structure of this formula, one from the Materials Project in space group Pbca. That structure has a formation energy of −1.688 eV per atom and 11.8 Å³ per atom, and is listed with 88 atoms in its primitive cell. On its own mesh of k-points, that structure's gap is 1.2 eV in r²SCAN+U (a full calculation may find another magnetic order, and a gap that differs by about 1 eV).", "The magnetic order is undecided, since the lowest states are too close to rank with confidence.", "The gap depends on the order: in r²SCAN+U and on the same k-points, another state, with opposed spins and no net moment, has a gap that is 0.11 eV wider.", "Occupations of the d shells' natural orbitals, out of 1 for each spin, with U = 1 eV on V: V1, majority 0.98, 0.32, 0.27, 0.25, 0.24 and minority 0.27, 0.26, 0.18, 0.17, 0.10; V2, majority 0.98, 0.32, 0.29, 0.25, 0.23 and minority 0.28, 0.26, 0.19, 0.18, 0.11; V3, majority 0.98, 0.32, 0.27, 0.26, 0.25 and minority 0.27, 0.24, 0.18 × 2, 0.10.", "The electrons with a U may settle in several states, and this is the lowest that a search found in this cell. The orbitals with a U have less symmetry than the starting structure, and the atoms were free to follow.", "The band gap is indirect, from the zone-boundary point k = (0, 0, 0.5) to Γ. Both edges of the gap belong to the majority spin. The least direct gap within one spin lies at a point near k = (−0.01, 0.15, 0.06). Here k is in the reciprocal axes of the conventional cell."]}, "run_times": {"relaxation_and_ground_state": ["The learned potential PET-OMat, first guess at the structure, which DFT may not use (33 atoms): 16 s on 4 vCPUs (AMD EPYC).", "r²SCAN+U single point, 3 runs (33 atoms, 25 k-points, spin-polarised): 54 s to 8.0 min each on 16 vCPUs (AMD EPYC), summing to 10 min.", "r²SCAN+U search for the lowest filling of the orbitals, 3 runs (33 atoms, spin-polarised, light settings): from 5.5 min (8 k-points) to 14 min (9 k-points) on 4 vCPUs (AMD EPYC), summing to 25 min.", "r²SCAN+U single point, 46 runs: from 16 s (33 atoms, 3×3×3 k-mesh, spin-polarised, light settings) to 4.0 min (66 atoms, 60 k-points, spin-polarised) on 16 vCPUs (AMD EPYC), summing to 47 min.", "r²SCAN+U relaxation, 2 runs (33 atoms, spin-polarised): 2.7 min (48 k-points, 11 steps) and 5.5 min (50 k-points, 21 steps) on 16 vCPUs (AMD EPYC).", "r²SCAN+U single point with band energies, 2 runs (33 atoms, 120 k-points, spin-polarised): 1.7 min (bands at 54 k-points) and 2.9 min (bands at 199 k-points) on 16 vCPUs (AMD EPYC).", "Together these used 20 vCPU-hours."]}}